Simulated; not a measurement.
{"formula": "Rb3LuV2O8", "space_group": "P-3m1", "property": "spin–orbit splittings at the band edges", "method": {"name": "r²SCAN with spin–orbit coupling", "program": "dft", "known_error": "In our tests on 11 semiconductors with no atom heavier than tellurium, r²SCAN's split-off energies were typically 5% under the measured ones (in Carrier and Wei, arXiv:cond-mat/0403409), while its gaps are usually too narrow, and its spin splittings have had only one test against measurement (Sakano et al., arXiv:1205.3005)."}, "notes": ["The bands, and so the gap, were made self-consistent with spin–orbit coupling, with no atom moved.", "The crystal has an inversion, which with time reversal keeps every level twofold, so no band's spins are split.", "r²SCAN puts lutetium's filled 4f level too high, so it may form the valence top here or mix into it, where a real crystal's doesn't.", "The remaining notes are on the crystal's structure and ground state.", "In a chromate or an alkali metal's vanadate, the gap in r²SCAN can be too wide, as four were by 15 to 23% in our tests."], "values": {"r²SCAN_gap_without_the_coupling_eV": 3.81, "r²SCAN_gap_with_the_coupling_eV": 3.76, "valence_top_at": "K", "conduction_bottom_at": "Γ", "valence_spin_splitting_meV": 0, "valence_spin_splitting_coefficient_α_eV_Å": 0, "conduction_spin_splitting_meV": 0, "conduction_spin_splitting_coefficient_α_eV_Å": 0}, "structure": {"cell": {"a": 5.946, "c": 7.829}, "sites": [["Rb", "1a", 0, 0, 0], ["Rb", "2d", "1/3", "2/3", 0.2988], ["Lu", "1b", 0, 0, 0.5], ["V", "2d", "1/3", "2/3", 0.7392], ["O", "2d", "1/3", "2/3", 0.9497], ["O", "6i", 0.1744, 0.8256, 0.6648]], "relaxed_in": "r²SCAN", "starting_structure": "a calculated one, made by putting other elements into a structure from the Materials Project or the Crystallography Open Database and relaxing it with the learned potential PET-OMat"}, "ground_state": {"method": "r²SCAN", "program": "dft", "energy_above_hull_meV_per_atom": 0, "magnetic_order": "none"}, "notes_on_the_results": {"notes": ["Without the coupling, neither edge is a threefold level that lies clear of the other bands, so no split-off energy is given."]}, "run_times": {"this_property": ["r²SCAN+SOC single point with band energies (14 atoms, 36 k-points, with a search for the band edges over many further k-points): 13 s on 16 vCPUs (Intel Xeon)."]}}